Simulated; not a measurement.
{"formula": "Bi12SiO20", "space_group": "I23", "property": "point defect", "of": {"defect": "interstitial H"}, "method": {"name": "DD-RSH-CAM supercell at one k-point, with the atoms held where r²SCAN left them after a search in PBEsol, and corrected for its size", "program": "VASP 6.6.1, with our DFT code for the band gap and the permittivities, and pydefect 0.10.1 for the correction", "known_error": "Hydrogen's levels were 0.13 eV from measured ones on average in eight semiconductors, though in wide gaps it came out deep where a shallow state is also seen."}, "notes": ["Charges from +1 to −1 were calculated, in a supercell of 66 atoms whose images lie 10.1 Å apart. There, at one mean-value k-point, away from Γ, VASP relaxed nine defect structures with PBEsol, and then, with r²SCAN, the best at each charge that the defect held. A relaxation stops, often at its first step in the second functional, once it is predicted to gain under 4 meV more in the first or 8 meV in the second, and that gain is counted. One that runs out of steps may have up to 50 meV left. The size correction (after Kumagai and Oba) uses a static permittivity of 42.", "VASP then ran DD-RSH-CAM on four of the defect's structures and on the perfect cell, with the atoms held. Those are the states that were stable in r²SCAN or might become so, and the hybrid hasn't tested any other charge. The valence-band top is the perfect cell's highest level, moved by r²SCAN's step from its k-point to the true top, and the gap of 4.3 eV is DD-RSH-CAM's by our DFT code. These values leave out spin–orbit coupling, which narrows the ground state's gap by 0.35 eV. DD-RSH-CAM's share of exact exchange falls from 100% at short range to 18% at long range, which is the inverse of the crystal's electronic permittivity, and is half way between at 0.4 Å.", "Only its likeliest places were calculated, so a lower one may have been missed. Only the nearest neighbours are listed, so longer bonds may be left out.", "In our tests on nine oxides of Zn, Cd or main-group metals, DD-RSH-CAM's gap was always wider than the measured one, by 0.7 eV on average. So this gap may be too wide, and levels may lie nearer one edge or both than is given.", "The remaining notes are on the crystal's structure and ground state.", "With spin–orbit coupling a gap in r²SCAN is usually too narrow, so it needn't be nearer the real one than the gap without."], "caution": "The crystal's structure or ground state is in some doubt; see the notes after the results.", "structure": {"cell": {"a": 10.147}, "sites": [["Bi", "24f", 0.0162, 0.1759, 0.3178], ["Si", "2a", 0, 0, 0], ["O", "8c", 0.1972, 0.1972, 0.1972], ["O", "8c", 0.4061, 0.4061, 0.4061], ["O", "24f", 0.0136, 0.3667, 0.7503]], "relaxed_in": "r²SCAN", "starting_structure": "a measured one from the Crystallography Open Database"}, "values": {"host_band_gap_eV": 4.27, "stable_charges": [1, -1], "transition_levels": [{"charges": "+1/-1", "above_valence_band_eV": 3.49, "below_conduction_band_eV": 0.78}]}, "ground_state": {"method": "r²SCAN", "program": "our DFT code", "energy_above_hull_meV_per_atom": 0, "magnetic_order": "none"}, "notes_on_the_results": {"notes": ["As the Fermi level rises through the gap, the defect's charge goes from +1 to −1. (+1/−1) lies 3.49 eV above the valence-band top and 0.78 eV below the conduction-band bottom. It takes more than one electron at once (negative U), and there the charge 0 lies 0.77 eV higher by a hydrogen-like estimate.", "Counting from the valence-band top, the study from r²SCAN's energies, in HSE06's gap of 3.6 eV, has (+1/−1) at 2.82 eV. That puts (+1/−1) 0.79 eV below HSE06's conduction-band bottom.", "At a charge of +1, it has 1 O at 0.97 Å. At a charge of −1, it has 4 Bi at 2.46 to 2.49 Å and 8 O at 2.87 to 2.92 Å.", "The remaining notes are on the crystal's structure and ground state.", "The ground state's band edges weren't searched for again with spin–orbit coupling, so its gap with that may be too wide.", "Without spin–orbit coupling, a wide gap in r²SCAN of an oxide of Bi is typically within about 10% of the measured edge of absorption."]}, "run_times": {"this_property": ["Our DFT code, r²SCAN DFPT permittivity and Born charges with their ground state (33 atoms, 3×3×3 k-mesh, further k-points of its own for the field's response): 54 s on 16 vCPUs (AMD EPYC).", "Our DFT code, RPA@r²SCAN dielectric matrix at one q-point with its ground state (33 atoms, 1 k-point, 2,179 empty bands, 100 eV screening cutoff): 66 s on 16 vCPUs (AMD EPYC).", "Our DFT code, DD-RSH-CAM single point (33 atoms, 3×3×3 k-mesh): 83 s on 16 vCPUs (AMD EPYC).", "Our DFT code, DD-RSH-CAM's screened stand-in single point with band energies (33 atoms, 3×3×3 k-mesh, bands at 2 k-points): 2.9 min on 16 vCPUs (AMD EPYC).", "Our DFT code, r²SCAN single point (33 atoms, 5×5×5 k-mesh): 23 s on 16 vCPUs (AMD EPYC).", "Our DFT code, HSE06 single point with band energies (33 atoms, 3×3×3 k-mesh, bands at 2 k-points): 2.2 min on 16 vCPUs (AMD EPYC).", "Our DFT code, r²SCAN single point with band energies (33 atoms, 32 k-points, bands at 4 k-points): 27 s on 4 vCPUs (AMD EPYC).", "Our DFT code, r²SCAN DFPT Γ-point phonons, permittivity and Born charges with their ground state (33 atoms, 3×3×3 k-mesh, further k-points of its own for the field's response): 2.7 min on 16 vCPUs (AMD EPYC).", "pydefect, finite-size charge corrections, 14 runs: 2 to 3 s each on 4 vCPUs, summing to 32 s.", "Its runs, timed or not, include those on the perfect crystal, and the semilocal search for the defect's structures."]}}